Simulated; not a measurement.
{"formula": "Ba(N3)2", "space_group": "P2_1/m", "property": "the electronic and static permittivities, Born charges and optical vibrations at Γ", "method": {"name": "the dielectric response, starting from the crystal as relaxed in PBE+D3", "program": "our DFT code", "run_in": "PBE+D3", "as_run": ["Our DFT code calculated the response to a field and the vibrations at Γ by perturbation theory in PBE+D3, for the relaxed crystal."], "by_quantity": ["birefringence: PBE+D3, of the electrons alone, at long wavelengths; in size", "refractive index: PBE+D3, of the electrons alone, at long wavelengths"], "in_general": "Perturbation theory gives the electronic permittivity and, except in most magnets, the Born charges. Where it can't take the ground state's functional, another stands in. Harmonic vibrations give the ions' part. Against measurements, r²SCAN's electronic permittivity was typically 5% off (HSE06's 2%), at worst 31% high or 66% low, and the top frequency 3%. Across 120 crystals, r²SCAN's static permittivity was typically 4% off below 20, and 21% above. Our DFT code gives the electrons' response and force constants. A repeat uses VASP. Our own scripts take slopes where runs give only forces or Berry phases, impose symmetry and sum rules, find the modes, and apply Gonze and Lee's formulas."}, "notes": ["Our DFT code calculated the response to a field and the vibrations at Γ by perturbation theory in PBE+D3, for the relaxed crystal."], "values": {"electronic_permittivity": 3.05, "static_permittivity": 7.5, "refractive_index": 1.748, "birefringence": 0.331, "lowest_optical_vibration_at_Γ_in_cm⁻¹": 44, "highest_vibration_at_Γ_without_the_longitudinal_shift_in_cm⁻¹": 2158, "highest_vibration_at_Γ_with_the_longitudinal_shift_in_cm⁻¹": 2196}, "structure": {"cell": {"a": 5.473, "b": 4.367, "c": 9.699, "beta": 99.37}, "sites": [["Ba", "2e", 0.1717, 0.25, 0.2177], ["N", "2e", 0.1386, 0.25, 0.9042], ["N", "2e", 0.3504, 0.25, 0.8912], ["N", "2e", 0.5607, 0.25, 0.8805], ["N", "2e", 0.7103, 0.25, 0.3364], ["N", "2e", 0.7433, 0.25, 0.4598], ["N", "2e", 0.7758, 0.25, 0.5835]], "relaxed_in": "PBE+D3", "starting_structure": "a measured one from the Crystallography Open Database"}, "notes_on_the_results": {"notes": ["Electronic permittivity ε∞, with the ions held: 2.43 along b, and from 3.15 to 3.58 in the plane of a and c, with a mean of 3.05. Well below the gap and above the vibrations, the mean gives a refractive index of 1.748, and the birefringence is 0.331.", "Born charges in e, as means over directions, with their range over an element's sites: Ba +2.91, N −1.53 to +1.30.", "Static permittivity, with the ions free and the cell held: 5.70 along b, and from 7.96 to 8.89 in the plane of a and c, with a mean of 7.52. Of the 4.46 that the ions add to the mean, 1.41 comes from the vibration at 139 cm⁻¹ (kinetic energy 69% N and 31% Ba), 1.35 from that at 116 cm⁻¹ (66% N and 34% Ba) and 0.55 from that at 115 cm⁻¹ (81% N and 19% Ba). The lowest vibration that adds 0.1 or more is at 101 cm⁻¹ (94% N), and adds 0.22. The polar vibrations' mean frequency, weighted by what each adds and taken over inverse squares, is 130 cm⁻¹.", "Optical vibrations at Γ, without the longitudinal shift, run from 44 to 2158 cm⁻¹, and number 39. The lowest one's kinetic energy is 74% Ba and 26% N, and the highest one's 100% N. With the field that a long polar wave brings, the highest frequency in any direction is 2196 cm⁻¹."]}, "run_times": {"this_calculation": ["Our DFT code, PBE+D3 DFPT Γ-point phonons, permittivity and Born charges with their ground state (14 atoms, 48 k-points, 192-point k-mesh for the field's response in a reduced basis): 3.5 min on 16 vCPUs (AMD EPYC)."]}}